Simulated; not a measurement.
{"formula": "Cr2RhIr", "space_group": "I4/mmm", "property": "magnetic ordering temperature, exchange couplings and magnons", "method": {"name": "r²SCAN linear response, with a classical Monte Carlo", "program": "The DFT code and UppASD 6.0.2"}, "notes": ["The spins are turned slightly, with all the electrons free to relax, and the energy is mapped on E = −Σ J e·e over pairs of unit vectors, so a positive J favours parallel spins.", "The model leaves out anisotropy, which can hold a collinear order against a small gain.", "The Curie–Weiss temperature is much rougher than an ordering temperature, and can have the wrong sign where couplings compete.", "A coupling's neighbours are the number of such pairs that an atom of its first site has, on average.", "The values leave out spin–orbit coupling.", "The remaining notes are on the crystal's structure and ground state.", "r²SCAN can give a metal moments that are too large, or that the real one lacks, and can choose the wrong order.", "r²SCAN's large moments on Cr made several metals' volumes over 5% too large in our tests."], "caution": "Some of these results are doubtful; see the notes after them.", "values": {"neel_temperature_K": 771, "mean_field_temperature_K": 1250, "curie_weiss_temperature_K": -905, "model_keeps_the_order": false, "magnon_bandwidth_meV": null, "mean_spins_with_what_they_induce_μB": {"Cr": 2.56}, "chief_couplings": [{"pair": "Cr–Cr", "distance_Å": 2.72, "neighbours": 4, "spins": "opposed", "J_meV": -62.8}, {"pair": "Cr–Cr", "distance_Å": 3.67, "neighbours": 2, "spins": "parallel", "J_meV": -24.5}, {"pair": "Cr–Cr", "distance_Å": 3.85, "neighbours": 4, "spins": "parallel", "J_meV": -4.6}, {"pair": "Cr–Cr", "distance_Å": 4.57, "neighbours": 8, "spins": "opposed", "J_meV": -10.1}, {"pair": "Cr–Cr", "distance_Å": 5.32, "neighbours": 8, "spins": "parallel", "J_meV": 9.9}, {"pair": "Cr–Cr", "distance_Å": 5.45, "neighbours": 4, "spins": "parallel", "J_meV": 9.1}, {"pair": "Cr–Cr", "distance_Å": 8.53, "neighbours": 4, "spins": "parallel", "J_meV": 4.6}, {"pair": "Cr–Cr", "distance_Å": 8.53, "neighbours": 4, "spins": "parallel", "J_meV": 1.3}]}, "structure": {"cell": {"a": 3.85, "c": 7.34}, "sites": [["Cr", "4d", 0, 0.5, 0.25], ["Rh", "2a", 0, 0, 0], ["Ir", "2b", 0, 0, 0.5]], "relaxed_in": "r²SCAN", "starting_structure": "a calculated one from the Alexandria database"}, "ground_state": {"method": "r²SCAN", "program": "dft", "energy_above_hull_meV_per_atom": null, "magnetic_order": "antiferromagnetic"}, "notes_on_the_results": {"notes": ["In this calculation it is a metal.", "All of one atom's couplings add up to: Cr +322 meV. In such a sum each counts as positive where it favours this order. The model fades them out between 12 and 24 Å, and each sum is of the faded ones, though the chief couplings are given whole. In the model, parallel spins lie 278 meV per spin above this order, with the structure held.", "Cooled in UppASD, the model ends in a spiral or canted state, 0.95 meV per spin below this order. That gain is 0.6% of the cooled state's energy. In that state the Cr–Cr pairs at 2.72 Å that are opposed in this order have a mean cosine of −0.97, and the Cr–Cr pairs at 7.11 Å that are opposed in this order have a mean cosine of −0.83.", "In a classical Monte Carlo (UppASD) the cooled state orders at 771 K, against 1250 K in mean field. That state isn't the collinear order that was calculated, but is nearly level with it and has no net moment either, so its temperatures are taken for the crystal's. Couplings that oppose this order cancel 44% of those that favour it. The Monte Carlo's figure is sensitive to errors in that share.", "The response is on a k-mesh of 1,183 points, with a smearing of 0.1 eV.", "A metal's distant couplings converge slowly. In our test on 142 metals of up to 16 atoms, by the force theorem, a k-mesh 1.5 times as fine, with the couplings faded out by 36 Å, changed the mean-field temperature by a median 1%. It changed those stiffnesses and magnon speeds that we would give as values by a median 3%, and one in ten by over 14%, and it reversed the order's stability against small turns in 9 of the metals.", "The remaining notes are on the crystal's structure and ground state.", "The energy above the hull isn't given, since it didn't pass our checks."]}, "run_times": {"this_property": ["r²SCAN single point (8 atoms, 128 k-points, spin-polarised, light settings): 11 s on 4 vCPUs (Intel Xeon).", "r²SCAN single point with exchange couplings (8 atoms, 1,183 k-points, spin-polarised): 26 min on 8 vCPUs (Intel Xeon).", "UppASD, classical Heisenberg Monte Carlo temperature scan with the model's ground state (4 spins and 4,232 couplings per cell, supercells of some thousands of spins): 32 min on 4 vCPUs (AMD EPYC).", "Together these used 5.6 vCPU-hours."]}}